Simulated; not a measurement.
{"formula": "YAuS2", "space_group": "R-3m", "property": "point defect", "of": {"defect": "S vacancy"}, "method": {"name": "r²SCAN+rVV10 supercell at one k-point, searched from several starting structures in PBEsol, corrected for its size, and set against HSE06's band edges", "program": "VASP 6.6.1, with our DFT code for the band edges and the permittivity, and pydefect 0.10.1 for the correction", "known_error": "Seven anion vacancies' levels were 0.6 eV from measured ones on average; formation energies were 0.5 eV off for Schottky and Frenkel pairs, nearly all in halides, and a like calculation of neutral oxygen vacancies was 0.8 eV off."}, "notes": ["Charges from +2 to 0 were calculated, in a supercell of 48 atoms whose images lie 11.2 Å apart. There, at one mean-value k-point, away from Γ, VASP relaxed eight defect structures with PBEsol, and then, with r²SCAN+rVV10, the best at each charge that the defect held. A relaxation stops, often at its first step in the second functional, once it is predicted to gain under 4 meV more in the first or 8 meV in the second, and that gain is counted. One that runs out of steps may have up to 50 meV left. The size correction (after Kumagai and Oba) uses a static permittivity of 9.0 to 10.0 by axis.", "The remaining notes are on the crystal's structure and ground state.", "The gap in r²SCAN+rVV10 is typically 20 to 30% too narrow, by our tests.", "With spin–orbit coupling a gap in r²SCAN+rVV10 is usually too narrow, so it needn't be nearer the real one than the gap without."], "caution": "Some of these results are doubtful; see the notes after them.", "structure": {"cell": {"a": 4.06, "c": 22.081}, "sites": [["Y", "3a", 0, 0, 0], ["Au", "3b", 0, 0, 0.5], ["S", "6c", 0, 0, 0.3968]], "relaxed_in": "r²SCAN+rVV10", "starting_structure": "a calculated one from the Alexandria database"}, "values": {"host_band_gap_eV": 2.76, "stable_charges": null, "transition_levels": [{"charges": "+2/0", "above_valence_band_eV": 0.5, "below_conduction_band_eV": 2.26}], "formation_energy_with_fermi_level_at_valence_band_top_eV": {"+2": 1.31, "0": 2.31}, "formation_energy_with_fermi_level_in_mid_gap_eV": 2.31, "growth_for_these_energies": {"favours_the_defect": "most", "chemical_potentials_from_elements_at_0_K_eV": {"S": -0.18}, "in_equilibrium_with": ["the phases into which the crystal would decompose, in its place", "elemental Au", "solid AuS from our own calculations"]}}, "ground_state": {"method": "r²SCAN+rVV10", "program": "our DFT code", "energy_above_hull_meV_per_atom": 78, "magnetic_order": "none"}, "notes_on_the_results": {"notes": ["Aligned by the mean electrostatic potential, HSE06's valence-band top lies 0.41 eV below r²SCAN+rVV10's, and its conduction-band bottom 0.28 eV above r²SCAN+rVV10's, whose gap is 2.06 eV with the supercell's settings. These values leave out spin–orbit coupling, which narrows the ground state's gap by 0.18 eV. Unless it is said below, a deep level stays put while those edges move, so its depth changes by that edge's shift.", "The level (+2/0) takes more than one electron at once (negative U), and there the charge +1 lies 1.09 eV higher.", "At a charge of +2, one Au atom nearby moves 2.7 Å away from the site, and then has 3 S at 2.37 to 2.68 Å and 2 Au at 2.83 Å. At a charge of 0, one Au atom nearby moves 1.9 Å, into the empty site, and then has 3 Y at 3.01 Å.", "These energies put the crystal 78 meV per atom above its competing phases of other formulas, so it is taken as level with them, which narrows the chemical potentials' range or fixes them.", "No run was made at a negative charge, since the search stops where PBEsol shows no level of the defect's own for more electrons, so such a state isn't ruled out.", "A separate search, for the crystal's doping limits, found this defect lower, with a formation energy at the valence-band top of 4.84 eV at a charge of −1 and 6.85 eV at −2. So which charges are stable isn't settled, nor is any level or energy that this undercuts.", "These numbers aren't settled, and are only for information. The charges that came out stable are +2 and 0.", "With the Fermi level at the valence-band top, the formation energy is 2.90 eV at a charge of +1. By these runs that charge is never stable.", "No growth is in equilibrium with so unstable a crystal. Its own atoms' chemical potentials are on average 0.08 eV higher than those that are used, and one element's may be many times that, which would shift the formation energies, but not the levels.", "At a charge of 0 it has in effect become Au on S's site beside a vacancy of Au. No barrier to that change was calculated, so a plain vacancy may persist, with other levels. Only the nearest neighbours are listed, so longer bonds may be left out. HSE06 often makes so wide a gap too narrow, by a few tenths of an eV or, in the widest, by over 2 eV, so levels may lie further from one edge or both than is given, and one just inside the true gap may be missed. The edges' error also passes into the formation energies of charged states, and of those with a shallow or localised carrier.", "The remaining notes are on the crystal's structure and ground state.", "Another structure of this formula, one built by analogy with a form of YCuS₂, in space group Pnma, lies 37 meV per atom below the crystal."]}, "run_times": {"this_property": ["Our DFT code, r²SCAN single point, 2 runs (4 atoms): 4 s (100 k-points) and 7 s (400 k-points) on 4 vCPUs (AMD EPYC).", "Our DFT code, r²SCAN single point with band energies, 4 runs (4 atoms): from 5 s (100 k-points, bands at 18 k-points) to 7 s (196 k-points, bands at 4 k-points) on 4 vCPUs, summing to 24 s.", "Our DFT code, HSE06 single point with band energies (4 atoms, 100 k-points, bands at 4 k-points): 24 s on 16 vCPUs (Intel Xeon).", "Our DFT code, r²SCAN DFPT Γ-point phonons, permittivity and Born charges with their ground state (4 atoms, 196 k-points, further k-points of its own for the field's response): 47 s on 4 vCPUs (Intel Xeon).", "pydefect, finite-size charge corrections, 7 runs: 2 to 3 s each on 4 vCPUs (Intel Xeon), summing to 15 s.", "Its runs, timed or not, include those on the perfect crystal, and any on an element, but not those behind its hull of competing phases."]}}